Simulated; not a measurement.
{"formula": "PdAl2", "space_group": "I4/mmm", "property": "relaxed structure and formation energy", "method": {"name": "r²SCAN", "program": "dft", "known_error": "On alloys and other crystals with few anions or none in our tests, it missed measured formation enthalpies by 0.05 eV per atom and volumes by 1.5% on average. Its competing phases and elements may have used any of our builds. Put on one zero, their energies agreed within 0.13 meV per atom in nine of ten, but about one magnetic run in fifty ended in another state."}, "notes": ["A learned potential took the relaxation's first steps, and DFT finished it. No distortion of lower symmetry was looked for, except any that an order of spins or orbitals brings, so the crystal may be unstable against one.", "The hull is built from a list of measured and predicted phases of these elements, in the same method. Most of those were relaxed by a learned potential and then loosely by DFT, which in a few left the potential's cell as it was.", "In our tests the cohesive energies of 22 transition metals missed by 0.4 eV per atom on average, and a compound carries its elements' errors in proportion.", "The states at the Fermi level are averaged over about 0.1 eV.", "The formation energy is relative to fcc Pd (ferromagnetic in r²SCAN, unlike the real metal; the moments lower that metal by about 10 meV per Pd atom) and fcc Al."], "values": {"formation_energy_eV_per_atom": -0.588, "energy_above_hull_meV_per_atom": 83, "cohesive_energy_eV_per_atom": 4.35, "band_gap_eV": 0.0, "states_at_fermi_level_per_eV_per_atom": 0.21, "unenhanced_sommerfeld_coefficient_mJ_per_K2_per_mol_of_atoms": 0.49, "density_g_per_cm3": 5.95, "volume_Å3_per_atom": 14.91, "magnetic_order": "none", "dimensions_of_bonding": 3, "is_polar": false, "nearest_neighbours_Å": {"Al–Al": 2.63, "Pd–Al": 2.69}, "neighbours": {"Pd": "10 Al (8 at 2.69 and 2 at 2.75 Å)", "Al": "5 Al (1 at 2.63 and 4 at 2.75 Å) and 5 Pd (4 at 2.69 and 1 at 2.75 Å)"}, "shortest_distances_of_other_pairs_Å": {"Pd–Pd": 3.32}, "lowest_mixture_of_other_formulas": [{"formula": "Pd8Al21", "space_group": "I4_1/a", "share_of_atoms": 0.537, "formation_energy_eV_per_atom": -0.556, "structure_is_from": "the Materials Project"}, {"formula": "Pd2Al3", "space_group": "P-3m1", "share_of_atoms": 0.463, "formation_energy_eV_per_atom": -0.804, "structure_is_from": "the Materials Project"}], "energy_above_that_mixture_meV_per_atom": 83}, "structure": {"cell": {"a": 3.317, "c": 8.13}, "sites": [["Pd", "2a", 0, 0, 0], ["Al", "4e", 0, 0, 0.3381]], "relaxed_in": "r²SCAN", "before_relaxation": {"source": "a calculated one from the Alexandria database", "space_group": "I4/mmm", "cell": {"a": 3.352, "c": 8.167}, "sites": [["Pd", "2a", 0, 0, 0], ["Al", "4e", 0, 0, 0.3382]]}}, "notes_on_the_results": {"notes": ["Another structure of this formula, one from the Materials Project in space group Fm-3m, lies 44 meV per atom below the crystal. That structure has a formation energy of −0.632 eV per atom and 17.2 Å³ per atom, and is listed with 3 atoms in its primitive cell. On its own mesh of k-points, that structure's gap is zero in r²SCAN. The Materials Project or the COD lists a sample in that space group.", "No lower state came from starting with parallel spins."]}, "run_times": {"relaxation_and_ground_state": ["The learned potential PET-MAD, first guess at the structure, which DFT may not use (3 atoms): 6 s on 4 vCPUs (AMD EPYC).", "r²SCAN single point, 4 runs (3 atoms): from 5 s (200 k-points, spin-polarised) to 7 s (864 k-points, spin-polarised, light settings) on 4 vCPUs (Intel Xeon), summing to 22 s.", "r²SCAN relaxation (3 atoms, 864 k-points, 5 steps): 7 s on 4 vCPUs (Intel Xeon).", "r²SCAN relaxation (3 atoms, 4,608 k-points, 5 steps): 7 s on 16 vCPUs (Intel Xeon).", "r²SCAN single point with band energies (3 atoms, 972 k-points, bands at 387 k-points): 6 s on 4 vCPUs (Intel Xeon).", "Together these used 4.6 vCPU-minutes."]}}